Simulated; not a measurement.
{"film": "amorphous Ga–Zn oxide (Ga:Zn = 5:1)", "defect": "an oxygen vacancy", "method": "Plane-wave PAW DFT in VASP 6.6.1, with the potentials In_d, Ga_d_GW, Zn, O and H, at 450 eV, in a periodic amorphous cell of about 72 metal atoms, made self-consistent at the one k-point (¼, ¼, ¼). Each run begins with a rough one in PBEsol, which in a charged cell gives a BRMIX warning, as it starts from neutral atoms. Every run is a single point at a structure that r²SCAN relaxed in our DFT code, in a cell that a learned potential had quenched. A defect's structure is a minimum from a search about one site. It needn't be the lowest there, nor its charge the stable one. The cell has one defect for about 100 O, and a uniform background cancels any charge. Its O are matched to the perfect film's by the least movement, which also names any vacant site, and a distance from the defect is from the nearest of that site and its H. The O K edge is the absorption of X-rays by one O's 1s electron, in the dipole approximation, as the mean of three polarisations. The cell is made self-consistent, without spin, with a whole 1s electron or half of one taken from that O and from the cell, in the meta-GGA r²SCAN or LAK. With that density held, the empty levels are found at four special k-points. A line's energy is its level, plus the cost in total energy of the whole hole in the same functional, plus one constant for each method, which puts crystalline ZnO's highest peak at 537.6 eV, the median of seven published spectra, which span 1.1 eV. Lines are Gaussians, 1 eV wide at half height, and there are no vibrations or excitations of a second electron. Everything is for 528 to 548 eV. The edge is where the cross-section first reaches 0.25 Mb, the mean energy is weighted by it, and a peak is a maximum that stands out by 3% of the highest. An initial-state shift is the depth of r²SCAN's 1s level with no hole, less the mean in the perfect cell. For that, the levels of the half of the atoms that lie furthest from the defect are aligned with the perfect cell's. The O is the hydroxyl's, or at a vacancy the one within 4 Å whose level the vacancy changes most, up or down. It's compared with the O at the same site of the perfect film. A film's spectrum would be the mean over all its O. In, Ga and Zn count as bonded to O within 2.65, 2.35 and 2.5 Å, and to H within 2.45, 2.2 and 2.25, and H to O within 1.3.", "film's_making": "The film is modelled by 8 cubic, periodic and stoichiometric cells of 174 atoms, with no surface and no hydrogen of their own. A learned potential cooled each from a melt, at 10 K/ps from 1,900 to 700 K, at no pressure. r²SCAN relaxed the cells to zero pressure, though a cube keeps a shear stress of about 1 GPa, and aged them: it put a vacancy (neutral, and +2) or a proton at each O, or a hydride beside each metal atom, relaxed, undid that and relaxed again, and kept any form that was over 0.04 eV lower with no O–O or metal–metal bond. A wider search can still find lower ones. A sputtered or ALD film isn't made so, and its structure may differ.", "known_errors": "At three sites in r²SCAN with a whole hole, a 3×3×3 mesh in place of the four k-points changed the cross-section by 1% on average, and moved the edge and peaks by at most 0.1 eV, though a faint peak can come or go. No larger cell was tried, and no second code has repeated a spectrum.", "lab_check": "Six measured peaks of crystalline β-Ga₂O₃, In₂O₃ and Mg(OH)₂ were compared with our nearest ones. On the scale that we had fixed beforehand, from the highest peaks of ZnO and MgO, r²SCAN's with a whole hole were 1.0 eV off on average, or 30% of the peaks' spacing, which misses our bar of 15%. That matched different peaks of MgO, so after seeing the spectra we set the scale here on ZnO alone. On it the miss is 0.5 eV (15%) with a whole hole in either functional, which is no fresh test. Half a hole does as well on the oxides, but gives no separate first peak in the hydroxide. The heights weren't checked, and we found no measured spectrum of a film like these or of a defect.", "series": "O K edges: oxygen vacancies in amorphous Ga–Zn oxide (Ga:Zn = 5:1)", "cell": {"name": "cell 2, site 115", "atoms_with_no_defect": "Ga60 Zn12 O102", "side_Å": 12.89, "film's_density_g/cm³": 5.2}, "charge": "0", "metals_about_the_vacant_site_in_the_perfect_film": "Ga3", "atoms_within_4_Å_of_the_defect_or_described_below,_by_their_numbers_in_this_cell,_xyz_in_Å": "the vacant site: 0.00 0.00 0.00; Ga 48: 1.47 -0.41 0.03; Ga 40: 0.20 1.01 1.57; O 163: -2.09 -0.67 0.63; Ga 19: -1.87 -1.21 -1.11; O 79: 1.98 -0.49 -1.78; O 161: 1.65 -2.02 0.94; O 133: -1.68 2.26 -0.11; O 92: -2.06 0.30 -2.17; O 106: -0.67 -2.17 -2.06; Ga 38: -2.70 1.19 1.02; O 72: -1.47 1.45 2.36; O 78: 3.00 0.51 0.77; O 83: 0.42 0.02 3.19; O 100: 0.88 2.81 1.62; O 75: 1.91 2.47 -1.32; Ga 21: -2.08 -2.27 1.73; Ga 42: -2.13 2.14 -1.87; Zn 68: 2.56 2.43 0.47; Zn 62: 1.74 -1.27 2.88; O 101: -1.41 -3.34 0.17; Zn 66: 0.80 -1.60 -3.24; Ga 29: 2.72 1.12 -2.29", "O": "atom 79", "is": "the most changed O within 4 Å", "neighbours_(and_how_many_O_each_metal_has)": "Ga at 1.85 Å (4 O), Ga at 1.88 Å (3 O), Zn at 2.18 Å (5 O)", "from_the_defect_Å": 2.71, "in_the_perfect_film": "Ga at 1.84 Å (4 O), Ga at 1.86 Å (4 O), Ga at 2.16 Å (5 O), Zn at 2.29 Å (5 O)", "moved_from_there_Å": 0.36, "initial-state_shift_in_r²SCAN_eV": -0.09, "of_which_the_change_from_the_perfect_film_eV": -0.37, "absorption_in_the_perfect_film": {"cross-section_in_Mb_at_every_0.5_eV_from_528_eV": {"r²SCAN, whole hole": "0.00 0.00 0.00 0.00 0.00 0.00 0.00 0.01 0.06 0.13 0.29 0.58 0.97 1.21 1.23 1.11 1.09 1.05 1.01 0.95 0.82 0.79 0.75 0.60 0.51 0.47 0.52 0.53 0.46 0.42 0.41 0.38 0.34 0.34 0.34 0.34 0.32 0.27 0.23 0.22 0.22", "r²SCAN, half a hole": "0.00 0.00 0.00 0.00 0.00 0.00 0.00 0.02 0.06 0.13 0.24 0.41 0.65 0.93 1.05 1.17 1.23 1.20 1.24 1.16 1.09 1.12 1.02 0.82 0.71 0.72 0.73 0.66 0.61 0.60 0.56 0.47 0.43 0.44 0.44 0.41 0.36 0.30 0.27 0.25 0.25", "LAK, whole hole": "0.00 0.00 0.00 0.00 0.00 0.00 0.00 0.02 0.07 0.15 0.32 0.61 0.95 1.16 1.18 1.07 1.05 1.02 0.98 0.89 0.79 0.77 0.71 0.56 0.47 0.46 0.50 0.51 0.44 0.40 0.40 0.37 0.34 0.33 0.34 0.33 0.30 0.26 0.23 0.22 0.21"}, "peaks_in_eV_(and_Mb)": {"r²SCAN, whole hole": "534.8 (1.24), 541.3 (0.54)", "r²SCAN, half a hole": "535.8 (1.23), 537.0 (1.24)", "LAK, whole hole": "534.8 (1.19), 541.3 (0.52)"}, "edge_eV": {"r²SCAN, whole hole": 532.91, "r²SCAN, half a hole": 533.03, "LAK, whole hole": 532.83}, "mean_energy_eV": {"r²SCAN, whole hole": 538.53, "r²SCAN, half a hole": 539.01, "LAK, whole hole": 538.49}}, "absorption_with_the_defect": {"cross-section_in_Mb_at_every_0.5_eV_from_528_eV": {"r²SCAN, whole hole": "0.00 0.00 0.00 0.00 0.00 0.00 0.01 0.04 0.14 0.38 0.69 0.87 0.91 0.92 0.89 0.91 0.91 0.95 1.05 1.03 0.92 0.82 0.71 0.57 0.46 0.45 0.44 0.42 0.41 0.38 0.35 0.30 0.30 0.30 0.30 0.30 0.30 0.28 0.26 0.24 0.25", "r²SCAN, half a hole": "0.00 0.00 0.00 0.00 0.00 0.01 0.02 0.06 0.16 0.36 0.62 0.75 0.81 0.82 0.90 0.95 0.91 0.95 1.19 1.31 1.25 1.17 0.98 0.77 0.69 0.66 0.62 0.60 0.56 0.49 0.40 0.37 0.38 0.38 0.37 0.36 0.34 0.29 0.26 0.27 0.31", "LAK, whole hole": "0.00 0.00 0.00 0.00 0.00 0.00 0.01 0.05 0.16 0.40 0.70 0.85 0.88 0.89 0.88 0.92 0.89 0.90 1.00 1.00 0.89 0.78 0.66 0.54 0.45 0.44 0.43 0.41 0.39 0.37 0.33 0.29 0.28 0.29 0.29 0.30 0.29 0.27 0.24 0.23 0.25"}, "peaks_in_eV_(and_Mb)": {"r²SCAN, whole hole": "534.3 (0.93), 537.2 (1.06)", "r²SCAN, half a hole": "535.4 (0.95), 537.4 (1.31)", "LAK, whole hole": "535.5 (0.92), 537.2 (1.02)"}, "edge_eV": {"r²SCAN, whole hole": 532.27, "r²SCAN, half a hole": 532.26, "LAK, whole hole": 532.21}, "mean_energy_eV": {"r²SCAN, whole hole": 538.28, "r²SCAN, half a hole": 538.64, "LAK, whole hole": 538.23}}, "change_from_the_perfect_film_eV": {"edge": {"r²SCAN, whole hole": -0.64, "r²SCAN, half a hole": -0.77, "LAK, whole hole": -0.61}, "mean energy": {"r²SCAN, whole hole": -0.25, "r²SCAN, half a hole": -0.37, "LAK, whole hole": -0.27}}, "run_times": ["r²SCAN ground state, with core levels and field gradients, in VASP, 2 runs (173 to 174 atoms): 493 to 662 s each on 16 vCPUs (Intel Xeon).", "r²SCAN single point with a core hole, and its absorption at that density, in VASP, 2 runs (173 to 174 atoms): 1,814 to 1,858 s each on 16 vCPUs (Intel Xeon).", "r²SCAN single point with half a core hole, and its absorption at that density, in VASP, 2 runs (173 to 174 atoms): 2,035 to 4,353 s each on 16 vCPUs (AMD EPYC).", "LAK single point with a core hole, and its absorption at that density, in VASP, 2 runs (173 to 174 atoms): 1,776 to 2,284 s each on 16 vCPUs (AMD EPYC, Intel Xeon).", "LAK ground state, with core levels and field gradients, in VASP, 2 runs (173 to 174 atoms): 748 to 972 s each on 16 vCPUs (AMD EPYC)."]}